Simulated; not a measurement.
{"formula": "V2Ir9Cu", "space_group": "P4/mmm", "property": "optical response and colour of a metal", "method": {"name": "r²SCAN", "program": "dft", "known_error": "In our tests on 21 metals, its reflectance near 633 nm missed the measured one by 4 percentage points in the median, but by 19 to 28 in copper, TiN and AuAl₂, and in an earlier test by 38 in VN."}, "notes": ["The spectrum is that of independent particles, without local fields or spin–orbit coupling. The free electrons' damping isn't calculated, but taken as 0.1 eV. The transitions between bands are smeared by 0.1 eV, and their lifetimes, which would smooth peaks and dips, are left out.", "A reflectance is a flat surface's at normal incidence, and the colour is that of its mirror reflection in daylight. They and ε are means over polarisations. The film is free-standing and has that mean ε, and the sunlight is AM1.5G. The sphere is far smaller than the wavelength, and a value for a range is a mean over photon energy.", "The lowest plasmon is taken as the first energy at which ε₁ rises through zero with an ε₂ under 2, or under 5 if that zero is sharp."], "structure": {"cell": {"a": 3.808, "c": 11.414}, "sites": [["V", "2g", 0, 0, 0.3265], ["Ir", "1c", 0.5, 0.5, 0], ["Ir", "2e", 0, 0.5, 0.5], ["Ir", "2h", 0.5, 0.5, 0.335], ["Ir", "4i", 0, 0.5, 0.1709], ["Cu", "1a", 0, 0, 0]], "relaxed_in": "r²SCAN", "starting_structure": "a calculated one from the Alexandria database"}, "values": {"unscreened_plasma_energy_of_free_electrons_eV": 5.03, "least_unscreened_plasma_energy_over_polarisations_eV": 3.97, "polarisation_of_plasmon_and_onset": "across c", "lowest_plasmon_eV": null, "interband_onset_eV": null, "reflectance_percent": {"450 nm": 72, "550 nm": 72, "633 nm": 72, "650 nm": 72}, "permittivity_at_633_nm": {"ε1": -15, "ε2": 51}, "interband_ε2": {"0.5 eV": 124, "0.75 eV": 69, "1 eV": 61, "1.25 eV": 70, "1.5 eV": 63, "2 eV": 49, "3 eV": 23, "5 eV": 8.7}, "plasmonic_quality_−ε1/ε2_at_633_nm": 0.29, "colour_CIELAB": {"L*": 88, "a*": 0, "b*": 0, "C*": 0}, "sunlight_absorbed_by_an_opaque_piece_percent": 28, "daylight_through_a_10_nm_film_percent": 8, "width_of_hyperbolic_range_eV": 0.0, "absorption_of_a_small_sphere_in_water_um2_per_um3": {"400 to 700 nm": 6.6, "700 to 1350 nm": 2.2}, "mean_interband_ε2_from_800_to_2500_nm": 73}, "ground_state": {"method": "r²SCAN", "program": "dft", "energy_above_hull_meV_per_atom": 46, "magnetic_order": "none"}, "notes_on_the_results": {"notes": ["The free electrons' plasma energy is 5.03 eV (5.5 across c and 4.0 along c). The plasmon is given for light polarised across c, where the crystal conducts best. That polarisation's ε₁ first rises through zero at 1.00 eV, but with an ε₂ of 60 that is too damped to count as a plasmon. That polarisation has no plasmon up to 24 eV.", "For light polarised across c, the ε₂ of the transitions between bands is already over 1 at 0.3 eV, the lowest energy that is looked at, so no onset is given.", "The absorption of a small sphere of it in water has no strong, clear peak between 0.5 and 5 eV, but rises to 51 μm² per μm³ by 5 eV. The sphere's plasmon needs ε₁ near −3.5 and a small ε₂.", "From 1.28 eV to 1.47 eV, ε₁ is negative for one polarisation and positive for another, and that is the widest of several such stretches. But to count as hyperbolic it has to be larger in size than ε₂ in both, and no such range is 0.05 eV wide. Within that stretch it comes nearest at 1.38 eV, where ε is −3.5 + 65i across c and 4.4 + 74i along c."]}, "run_times": {"this_property": ["r²SCAN single point with independent-particle optics (12 atoms, 384 k-points, 192-point k-mesh for the optics, 209 bands, k·p interpolation between the k-points): 4.3 min on 4 vCPUs (Intel Xeon)."]}}